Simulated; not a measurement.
{"formula": "Rb3Ce2SnS6", "space_group": "C2/m", "property": "magnetic ground state among collinear orders", "method": {"name": "r²SCAN+rVV10", "program": "dft", "known_error": "On compounds of Ce, Yb and the actinides in our tests, it told rightly whether a magnet has a net moment or is an antiferromagnet in 29 of 41, and gave moments to 30 of 43 that have no magnetic order. Its competing phases and elements may have used any of our builds. Put on one zero, their energies agreed within 0.13 meV per atom in nine of ten, but about one magnetic run in fifty ended in another state."}, "notes": ["The moments are spins alone, and a site's is that within a sphere whose radius is about 0.4 of its atom's shortest bond.", "The values with spin–orbit coupling rest on a further run, with no atom moved and the spins started along c. All the others leave it out.", "r²SCAN leaves the 4f electron of trivalent Ce at the Fermi level, which can make an insulator a metal. A partly filled 4f shell has several states in r²SCAN, and a calculation can end in one that is up to 0.1 eV per atom above the lowest.", "r²SCAN+rVV10 can give a metal moments that are too large, or that the real one lacks, and can choose the wrong order.", "The moment on Ce is the spin alone, without the orbital moment, which opposes the spin and is usually larger."], "caution": "Some of these results are doubtful; see the notes after them.", "structure": {"cell": {"a": 7.282, "b": 12.598, "c": 7.9, "beta": 107.81}, "sites": [["Rb", "2a", 0, 0, 0], ["Rb", "4g", 0, 0.3397, 0], ["Ce", "4h", 0, 0.1672, 0.5], ["Sn", "2d", 0, 0.5, 0.5], ["S", "4i", 0.2189, 0, 0.6948], ["S", "8j", 0.2392, 0.3268, 0.6976]], "relaxed_in": "r²SCAN+rVV10", "starting_structure": "a calculated one from the Alexandria database"}, "values": {"magnetic_order": "antiferromagnetic", "kind_of_order_is_decided_in_this_method": false, "net_moment_μB_per_formula_unit": 0.0, "site_moments_μB": {"Ce": [0.57, -0.57]}, "with_spin_orbit": {"sizes_of_spin_moments_μB": {"Ce": 0.55}}, "without_it_on_the_same_k_points": {"sizes_of_spin_moments_μB": {"Ce": 0.57}}, "list_of_orders": [{"order": "the ground state's order (spins opposed in all of the Ce–Ce pairs at 4.19 Å, none at 4.22 Å and all at 7.89 Å)", "energy_meV_per_magnetic_atom": -53}, {"order": "spins opposed in half of the Ce–Ce pairs at 4.19 Å, none at 4.22 Å and none at 7.89 Å", "energy_meV_per_magnetic_atom": -52}, {"order": "spins opposed in half of the Ce–Ce pairs at 4.19 Å, none at 4.22 Å and all at 7.89 Å", "energy_meV_per_magnetic_atom": -52}, {"order": "spins opposed in half of the Ce–Ce pairs at 4.19 Å, all at 4.22 Å and none at 7.89 Å", "energy_meV_per_magnetic_atom": -51}, {"order": "parallel spins", "energy_meV_per_magnetic_atom": 0}]}, "ground_state": {"method": "r²SCAN+rVV10", "program": "dft", "energy_above_hull_meV_per_atom": 27}, "notes_on_the_results": {"notes": ["By their coarse meshes of k-points, the list's energies can be several meV off.", "The magnetic order is undecided, since the states that were compared may fill their orbitals differently. The values are for the one that ends lowest. Spins are opposed in all of the Ce–Ce pairs at 4.20 Å and in none at 4.21 Å.", "This is the lowest state found from 13 collinear starts. The list's distances and energies, per Ce, are from rougher runs with fewer k-points, on the structure relaxed from parallel spins. With the two compared states relaxed and with the full k-points, this state lies 52 meV per Ce below parallel spins. The list leaves out further states, from −51 up.", "In our runs on such 4f spins, the parallel order and the best opposed one mostly lie within a few meV, so a difference this large probably comes from another filling of the 4f orbitals. So the order is in doubt.", "The ground state's Fermi level lies less than 0.1 eV above a gap of about 0.3 eV, with 2 electrons between them for every 24 atoms, and less than 0.1 eV below a gap of about 0.7 eV, with 2 holes between them for every 24 atoms."]}}